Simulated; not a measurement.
{"formula": "Na2WO4", "space_group": "Fd-3m", "property": "relaxed structure and ground state", "method": {"name": "PBE", "program": "dft", "in_general": "The crystal is relaxed with density functional theory in a plane-wave PAW code, using PBE, a GGA functional, with spin. DFT starts from a learned potential's guess (PET-MAD or PET-OMat) where that lies near the starting structure, and from the starting structure too where the guess goes far. A few collinear magnetic orders are tried wherever a moment survives, and the relaxation keeps the starting symmetry unless such an order lowers it. All this is at 0 K, for perfectly ordered crystals, without zero-point energy, spin–orbit coupling, a Hubbard U or long-range dispersion forces."}, "structure": {"origin_choice": 2, "cell": {"a": 9.241}, "sites": [["Na", "16c", 0, 0, 0], ["W", "8b", 0.375, 0.375, 0.375], ["O", "32e", 0.2627, 0.2627, 0.2627]], "relaxed_in": "PBE", "starting_structure": "a measured one from the Crystallography Open Database", "before_relaxation": {"space_group": "Fd-3m", "origin_choice": 2, "cell": {"a": 9.13}, "sites": [["Na", "16c", 0, 0, 0], ["W", "8b", 0.375, 0.375, 0.375], ["O", "32e", 0.2622, 0.2622, 0.2622]]}}, "values": {"volume_Å3_per_atom": 14.09, "density_g_per_cm3": 4.95, "formation_energy_eV_per_atom": -2.171, "band_gap_eV": 4.96, "least_direct_gap_eV": 4.96, "magnetic_order": "none"}, "measured": ["Measured at 298 K: a = 9.130 Å (Fortes, Acta Crystallographica E, 2015; COD 2240656). The relaxed volume is 3.7% larger. In the measured cell, the relaxed fractional coordinates put every atom within 0.01 Å of its measured place."], "notes_on_the_results": {"notes": ["Relaxed Na₂WO₄: space group Fd-3m, 14 atoms in the primitive cell, 14.09 Å³ per atom, 4.95 g/cm³", "Neighbours: Na has 6 O at 2.43 Å [NaO₆ octahedron, angles 85 to 95°]. W has 4 O at 1.80 Å [WO₄ tetrahedron]. O has 1 W at 1.80 Å and 3 Na at 2.43 Å. The shortest Na–Na distance is 3.27 Å and Na–W 3.83 Å.", "Formation energy: −2.171 eV per atom, from bcc Na (space group Im-3m), bcc W (space group Im-3m) and O₂ molecules.", "Magnetism: no moments survive from a start with parallel spins.", "Band gap (PBE): 4.96 eV, direct, at Γ."]}, "run_times": {"this_calculation": ["PBE single point, 2 runs (14 atoms): 3 s (6×6×6 k-mesh) and 7 s (4×4×4 k-mesh, spin-polarised) on 4 vCPUs.", "PBE relaxation (14 atoms, 4×4×4 k-mesh, 5 steps): 7 s on 4 vCPUs (AMD EPYC).", "PBE single point with band energies, 2 runs (14 atoms, 4×4×4 k-mesh): 3 s (bands at 2 k-points) and 5 s (bands at 32 k-points) on 4 vCPUs.", "Together these used 1.7 vCPU-minutes."]}}